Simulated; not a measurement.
{"formula": "Y2O3", "space_group": "Ia-3", "property": "the elastic constants, and the bulk, shear and Young's moduli, in a hybrid", "method": {"name": "small strains in a hybrid, starting from the crystal as relaxed in PBE0", "program": "dft", "run_in": "PBE0", "as_run": ["The DFT code strained the relaxed crystal in PBE0. Its stresses are corrected for a coarse k-mesh by runs of r²SCAN."], "in_general": "The crystal is strained slightly along each independent direction, in the hybrid that relaxed it and its own magnetic order. Each cell's atoms are relaxed on a coarse k-mesh, and r²SCAN's change of stress on a fine one corrects for that, except in a magnetic or correlated insulator, or where a strain nearly closes r²SCAN's gap. The moduli are Hill's means at 0 K. The DFT code relaxes the crystal and each strained cell's atoms, and gives the stresses. Our own scripts combine them and fit the constants."}, "notes": ["The DFT code strained the relaxed crystal in PBE0. Its stresses are corrected for a coarse k-mesh by runs of r²SCAN."], "structure": {"cell": {"a": 10.589}, "sites": [["Y", "8a", 0, 0, 0], ["Y", "24d", 0.2828, 0, 0.25], ["O", "48e", 0.0984, 0.1405, 0.6301]], "relaxed_in": "PBE0", "starting_structure": "a measured one from the Crystallography Open Database"}, "values": {"bulk_modulus_in_GPa": 149, "shear_modulus_in_GPa": 68, "Young's_modulus_in_GPa": 177}, "notes_on_the_results": {"notes": ["Elastic constants in GPa (atoms relaxed under strains of about 1%): C₁₁ = 226, C₁₂ = 111, C₄₄ = 76.4.", "A polycrystal, by Hill's mean: bulk modulus 149 GPa, shear modulus 68.1 GPa, Young's modulus 177 GPa, Poisson's ratio 0.30.", "Held at the hybrid's lattice and not its own, and with its atoms relaxed, r²SCAN gives a bulk modulus of 153 GPa and a shear modulus of 66.2 GPa."]}, "run_times": {"this_calculation": ["r²SCAN relaxation in a fixed cell for the elastic constants, 3 runs (40 atoms, 32 k-points): from 32 s (4 steps) to 47 s (5 steps) on 16 vCPUs (AMD EPYC), summing to 2.0 min.", "PBE0 relaxation in a fixed cell for the elastic constants, 2 runs (40 atoms, 2×2×2 k-mesh, 3 steps): 4.3 to 5.3 min each on 16 vCPUs (AMD EPYC).", "r²SCAN single point for the elastic constants, 2 runs (40 atoms, 2×2×2 k-mesh): 34 s each on 4 vCPUs (Intel Xeon).", "r²SCAN single point for the elastic constants, 2 runs (40 atoms, 32 k-points): 10 to 25 s each on 16 vCPUs.", "Together these used 3.3 vCPU-hours."]}}